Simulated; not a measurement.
{"formula": "CdGa4Sb4Se", "space_group": "R3m", "property": "lattice thermal conductivity", "of": {"temperature_K": 600}, "method": {"name": "the phonons' Boltzmann equation with three-phonon, four-phonon and isotope scattering, and wave-like tunnelling between branches, on forces from r²SCAN+rVV10", "program": "The DFT code, phono3py 4.13 and FourPhonon 1.3, with our own scripts for the force constants", "known_error": "In our test of r²SCAN near 300 K on 44 crystals that are bonded in three dimensions, it lay typically 13% above single crystals' measured values and 50% above polycrystals', and one in ten was off by a factor of 2."}, "notes": ["The crystal is taken as perfectly ordered, and any mixing of its elements on one kind of site, as in a solid solution, would usually lower the conductivity, and greatly if their masses differ widely.", "The conductivity is a mean over directions, for the perfect lattice as it is at 0 K, whether or not that survives to this temperature.", "The force constants were fitted to the forces in 142 randomly displaced supercells, with Born charges found by perturbation theory with r²SCAN.", "The strongest bonds set the cubic forces' share, which says little of a loosely held atom.", "The carriers' medians are weighted by the heat that each mode carries, and that of the free path needn't be the product of the other two. These medians follow whichever modes still carry the heat, so more scattering can raise them.", "Branches are counted from the lowest at each wavevector.", "The phonons' mesh has 867 wavevectors, and a listed mode's share of the heat is that of all its equivalent wavevectors together. The modes nearest Γ also stand for the longer waves that the mesh misses, so their shares, and those of the lowest frequencies, depend on the mesh. The four-phonon rates are sampled at random, so the lifetime and share of a mode that is scattered mostly that way can be far off.", "Tunnelling between branches is in the conductivity, and is left out of the shares of the heat and of the medians.", "The grains' walls are taken to scatter every phonon. The values by axis within one grain have the bulk crystal's tunnelling.", "An element's sites are numbered in the order in which the structure lists them.", "Wavevectors q are in the reciprocal axes of the conventional cell.", "The values leave out spin–orbit coupling.", "The remaining notes are on the crystal's structure and ground state.", "The ground state's two gaps alone don't show whether spin–orbit coupling has inverted the bands.", "With spin–orbit coupling a gap in r²SCAN+rVV10 is usually too narrow, unless the bands are inverted, so it needn't be nearer the real one than the gap without."], "caution": "The crystal's structure or ground state is in some doubt; see the notes after the results.", "structure": {"cell": {"a": 4.312, "c": 53.007}, "sites": [["Cd", "3a", 0, 0, 0], ["Ga", "3a", 0, 0, 0.1981], ["Ga", "3a", 0, 0, 0.3986], ["Ga", "3a", 0, 0, 0.5979], ["Ga", "3a", 0, 0, 0.7982], ["Sb", "3a", 0, 0, 0.1481], ["Sb", "3a", 0, 0, 0.5479], ["Sb", "3a", 0, 0, 0.7481], ["Sb", "3a", 0, 0, 0.9478], ["Se", "3a", 0, 0, 0.3526]], "relaxed_in": "r²SCAN+rVV10", "starting_structure": "a calculated one, made by putting other elements into a structure from the Materials Project or the Crystallography Open Database and relaxing it with the learned potential PET-OMat"}, "values": {"conductivity_W_per_m_K": 4.6, "conductivity_by_axis_W_per_m_K": {"a": 5.3, "b": 5.3, "c": 3.3}, "isotopically_pure_conductivity_W_per_m_K": 4.6, "conductivity_in_100_nm_grains_W_per_m_K": 2.8, "conductivity_by_axis_within_one_100_nm_grain_W_per_m_K": {"a": 3.4, "b": 3.4, "c": 1.6}, "frequency_below_which_heat_is_carried_in_100_nm_grains_cm-1": {"50%": 56, "90%": 104}, "percent_of_heat_by_the_lowest_three_branches_in_100_nm_grains": 29, "lattice_thermal_diffusivity_mm2_per_s": 3.2, "isochoric_heat_capacity_MJ_per_m3_K": 1.44, "heat_carriers": {"median_free_path_nm": 45, "median_speed_km_per_s": 2.0, "median_lifetime_ps": 22, "percent_of_heat_capacity_that_carries_half_the_heat": 1.4}, "frequency_below_which_heat_is_carried_cm-1": {"50%": 40, "90%": 85}, "percent_of_heat_by_frequency_cm-1": {"0 to 20": 16, "20 to 40": 34, "40 to 60": 22, "60 to 80": 17, "80 to 100": 4, "100 to 120": 3, "over 120": 4}, "percent_of_heat_by_branch": {"1": 17, "2": 18, "3": 11, "4": 5, "5": 9, "6": 4, "7 to 30": 36}, "modes_that_carry_the_most_heat": [{"branch": 3, "at": "q = (1/17, 0, 0)", "equivalent_wavevectors": 6, "frequency_cm-1": 22, "speed_km_per_s": 4.1, "lifetime_ps": 81, "percent_of_heat": 5.0}, {"branch": 1, "at": "q = (1/17, 0, 0)", "equivalent_wavevectors": 6, "frequency_cm-1": 10, "speed_km_per_s": 2.1, "lifetime_ps": 260, "percent_of_heat": 4.2}, {"branch": 2, "at": "q = (1/17, 0, 0)", "equivalent_wavevectors": 6, "frequency_cm-1": 12, "speed_km_per_s": 2.3, "lifetime_ps": 210, "percent_of_heat": 3.8}, {"branch": 5, "at": "q = (0, 0, 1)", "equivalent_wavevectors": 2, "frequency_cm-1": 28, "speed_km_per_s": 4.4, "lifetime_ps": 79, "percent_of_heat": 2.7}, {"branch": 5, "at": "q = (0, 1/17, 1)", "equivalent_wavevectors": 6, "frequency_cm-1": 34, "speed_km_per_s": 3.6, "lifetime_ps": 38, "percent_of_heat": 1.9}, {"branch": 2, "at": "q = (1/17, 0, 1)", "equivalent_wavevectors": 6, "frequency_cm-1": 19, "speed_km_per_s": 2.1, "lifetime_ps": 100, "percent_of_heat": 1.8}, {"branch": 1, "at": "q = (0, 1/17, 1)", "equivalent_wavevectors": 6, "frequency_cm-1": 15, "speed_km_per_s": 1.7, "lifetime_ps": 150, "percent_of_heat": 1.7}, {"branch": 1, "at": "q = (1/17, 0, 1)", "equivalent_wavevectors": 6, "frequency_cm-1": 19, "speed_km_per_s": 2.3, "lifetime_ps": 80, "percent_of_heat": 1.6}], "heat_capacity_weighted_anharmonic_linewidth_percent_of_frequency": 2.3, "cubic_forces_at_classical_thermal_displacements_percent_of_harmonic": 26, "four_phonon_percent_of_heat_carrying_phonons_scattering": 30, "tunnelling_percent_of_conductivity": 3}, "ground_state": {"method": "r²SCAN+rVV10", "program": "dft", "energy_above_hull_meV_per_atom": 7, "magnetic_order": "none"}, "notes_on_the_results": {"notes": ["The conductivity would be 50% higher without four-phonon scattering, and 1% lower in the relaxation-time approximation.", "Our own correction for the longest sound waves, which phono3py's mesh samples poorly, gives 11% of the conductivity.", "Tunnelling isn't calculated again for the mean values without four-phonon scattering, with one isotope of each element and in grains, but is held at 0.12 W/(m K).", "By the fitted force constants, the lowest optical mode at Γ is 29 cm⁻¹, moving the atoms mostly perpendicular to c, with 42% of its kinetic energy on Sb (18% on Sb4 and 13% on Sb2), 26% on Ga (11% on Ga3), 20% on Cd and 12% on Se; and the lowest mode of the waves that double the cell, at q = (0, 0, 3/2), is 17 cm⁻¹, moving the atoms mostly perpendicular to c, with 59% of its kinetic energy on Sb (20% on Sb1 and 16% on Sb2) and 34% on Ga (12% on Ga4). Under 40 cm⁻¹ the fit can be off by tens of cm⁻¹, and can hide a weak instability.", "A separate calculation of its harmonic spectrum, by frozen waves, found no imaginary mode at its own wavevectors.", "The remaining notes are on the crystal's structure and ground state.", "In r²SCAN+rVV10, a gap as narrow as this crystal's is often half the real one, or less."]}, "run_times": {"this_property": ["Drawing of randomly displaced supercells: 2 s on 4 vCPUs (AMD EPYC).", "r²SCAN+rVV10 single point, 146 runs: from 19 s (30 atoms, 36 k-points) to 78 s (50 atoms, 24 k-points) on 16 vCPUs (AMD EPYC), summing to 1.8 h.", "r²SCAN DFPT permittivity and Born charges with their ground state (10 atoms, 169 k-points, 1,352-point k-mesh for the density and further k-points of its own for the field's response): 5.6 min on 16 vCPUs (AMD EPYC).", "phono3py and FourPhonon, phonon Boltzmann transport with three-phonon scattering and randomly sampled four-phonon processes, after a fit of force constants to given forces (10 atoms, 867 three-phonon q-points): 2.5 min on 16 vCPUs (Intel Xeon).", "Together these used 30 vCPU-hours."]}}